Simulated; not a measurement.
{"formula": "Li3Ce3HfS8", "space_group": "R-3m", "property": "electric field gradients and quadrupole couplings", "method": {"name": "r²SCAN", "program": "dft", "known_error": "In our tests on 74 crystals, none a known magnet or with a U, 83 quadrupole couplings lay typically 10% from the measured ones, but small ones can be far off, and in four salts with nearly degenerate d orbitals Fe's Mössbauer splittings were mostly 1.6 to 3 times too large."}, "notes": ["The gradients are for atoms at rest. Vzz is the tensor's principal value of largest size. A coupling is the size of eQVzz/h, for the isotope's tabulated quadrupole moment Q (Stone, IAEA, INDC(NDS)-0833, 2021). A site's number counts its element's sites in the structure's order.", "Spin–orbit coupling is left out, which can move the gradients at and beside Ce and Hf. In our tests it moved some heavy elements' by next to nothing, and Bi's in Bi₂Se₃ by over half.", "The gradients are those of the magnetic state, whose order, uneven filling of the orbitals or slight distortion can give a site a gradient or an asymmetry that the structure's symmetry forbids. Where it makes a site's atoms differ, the largest is given. An NQR line leaves out the hyperfine field of that order, which would split it.", "The remaining notes are on the crystal's structure and ground state.", "r²SCAN leaves the 4f electron of trivalent Ce at the Fermi level, which can make an insulator a metal. A partly filled 4f shell has several states in r²SCAN, and a calculation can end in one that is up to 0.1 eV per atom above the lowest.", "Beside the open 4f shell of trivalent Ce, Eu or Yb, the gap in r²SCAN usually opens at the 4f levels, and was 4 to 8 times too narrow in our tests on five oxides.", "r²SCAN can choose the wrong magnetic order, or give one to a crystal that really has none."], "caution": "The crystal's structure or ground state is in some doubt; see the notes after the results.", "values": {"sites": {"Li": {"Vzz_1e21_V_per_m2": 0.036, "asymmetry": 0.62, "Vzz_axis": "at 70° to its shortest bond (to S)", "isotope": "7Li", "quadrupole_coupling_size_MHz": 0.035, "highest_NQR_line_MHz": 0.018}, "Ce": {"Vzz_1e21_V_per_m2": null}, "Hf": {"Vzz_1e21_V_per_m2": 0.049, "asymmetry": 0.01, "isotope": "177Hf", "quadrupole_coupling_size_MHz": 3.96, "highest_NQR_line_MHz": 0.848}, "S1": {"Vzz_1e21_V_per_m2": 0.21, "asymmetry": 0.01, "isotope": "33S", "quadrupole_coupling_size_MHz": 0.355, "highest_NQR_line_MHz": 0.178}, "S2": {"Vzz_1e21_V_per_m2": 0.84, "asymmetry": 0.07, "isotope": "33S", "quadrupole_coupling_size_MHz": 1.41, "highest_NQR_line_MHz": 0.707}}}, "structure": {"cell": {"a": 8.089, "c": 18.316}, "sites": [["Li", "9d", 0.5, 0, 0.5], ["Ce", "9e", 0.5, 0, 0], ["Hf", "3a", 0, 0, 0], ["S", "6c", 0, 0, 0.2478], ["S", "18h", 0.1506, 0.8494, 0.0804]], "relaxed_in": "r²SCAN", "starting_structure": "a calculated one from the Alexandria database"}, "ground_state": {"method": "r²SCAN", "program": "dft", "energy_above_hull_meV_per_atom": 47, "magnetic_order": "antiferromagnetic", "kind_of_order_is_decided_in_this_method": false}, "notes_on_the_results": {"notes": ["In 10²¹ V/m², Vzz comes out as +7.22 (asymmetry 0.08) at Ce. That isn't given as a value, since the f shell may be partly filled, and this calculation can't be relied on for which of its orbitals are filled.", "The remaining notes are on the crystal's structure and ground state.", "The magnetic order is undecided, since the lowest states are too close to rank with confidence.", "The magnetic order is in doubt, since the runs that ranked the orders may have filled the orbitals differently."]}, "run_times": {"this_property": ["r²SCAN single point with electric field gradients (30 atoms, 64 k-points, spin-polarised): 15 min on 16 vCPUs (Intel Xeon)."]}}